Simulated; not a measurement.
{"formula": "BeCdSn2As4", "space_group": "I-4", "property": "point defect", "of": {"defect": "As vacancy"}, "method": {"name": "r²SCAN+rVV10 supercell at one k-point, searched from several starting structures in PBEsol, corrected for its size, and set against HSE06's band edges", "program": "VASP 6.6.1, with our DFT code for the band edges and the permittivity, and pydefect 0.10.1 for the correction", "known_error": "Seven anion vacancies' levels were 0.6 eV from measured ones on average; formation energies were 0.5 eV off for Schottky and Frenkel pairs, nearly all in halides, and a like calculation of neutral oxygen vacancies was 0.8 eV off."}, "notes": ["Charges from +3 to −1 were calculated, in a supercell of 48 atoms whose images lie 10.9 Å apart. There, at one mean-value k-point, away from Γ, VASP relaxed twelve defect structures with PBEsol, and then, with r²SCAN+rVV10, the best at each charge that the defect held. A relaxation stops, often at its first step in the second functional, once it is predicted to gain under 4 meV more in the first or 8 meV in the second, and that gain is counted. One that runs out of steps may have up to 50 meV left. The size correction (after Kumagai and Oba) uses a static permittivity of 13.9 to 14.1 by axis, from our DFT code's perturbation theory with r²SCAN. That functional gives this crystal a direct gap of only 0.51 eV, so the permittivity is a rough one, from a coarse k-mesh that avoids the points of high symmetry.", "The remaining notes are on the crystal's structure and ground state.", "With spin–orbit coupling a gap in r²SCAN+rVV10 is usually too narrow, so it needn't be nearer the real one than the gap without."], "caution": "Some of these results are doubtful; see the notes after them.", "values": {"host_band_gap_eV": 0.83, "stable_charges": [0, -1], "further_charges_may_be_stable": true, "transition_levels": [{"charges": "0/-1", "above_valence_band_eV": 0.3, "below_conduction_band_eV": 0.53}], "formation_energy_with_fermi_level_at_valence_band_top_eV": {"0": 1.38, "-1": 1.68}, "formation_energy_with_fermi_level_in_mid_gap_eV": 1.26, "growth_for_these_energies": {"favours_the_defect": "most", "chemical_potentials_from_elements_at_0_K_eV": {"As": -0.36}, "in_equilibrium_with": ["the phases into which the crystal would decompose, in its place", "elemental Cd", "elemental Sn", "solid CdSnAs₂ from the Materials Project"]}, "opposite_growth": {"chemical_potentials_from_elements_at_0_K_eV": {"As": 0.0}, "in_equilibrium_with": ["the phases into which the crystal would decompose, in its place", "elemental As"], "adds_to_formation_energy_eV": 0.36}, "unpaired_electrons": {"0": 1, "-1": 0}, "capture_of_a_carrier": {"charge_before": 0, "captures": "electron", "zero_phonon_line_eV": 0.53, "relaxation_energy_eV": 0.18, "mean_phonon_energy_meV": 22, "huang_rhys_factor": 8.1, "classical_barrier_to_nonradiative_capture_eV": 0.17, "emission_peak_if_radiative_eV": 0.35, "emission_width_at_300_K_eV": 0.23}}, "structure": {"cell": {"a": 5.817, "c": 11.733}, "sites": [["Be", "2a", 0, 0, 0], ["Cd", "2c", 0, 0.5, 0.25], ["Sn", "2b", 0, 0, 0.5], ["Sn", "2d", 0, 0.5, 0.75], ["As", "8g", 0.2238, 0.2248, 0.8854]], "relaxed_in": "r²SCAN+rVV10", "starting_structure": "a calculated one from the Open Quantum Materials Database"}, "ground_state": {"method": "r²SCAN+rVV10", "program": "our DFT code", "energy_above_hull_meV_per_atom": 22, "magnetic_order": "none"}, "notes_on_the_results": {"notes": ["Aligned by the mean electrostatic potential, HSE06's valence-band top lies 0.17 eV below r²SCAN+rVV10's, and its conduction-band bottom 0.19 eV above r²SCAN+rVV10's, whose gap is 0.48 eV with the supercell's settings. These values leave out spin–orbit coupling, which narrows the ground state's gap by 0.10 eV. Unless it is said below, a deep level stays put while those edges move, so its depth changes by that edge's shift.", "At a charge of +1, its nearest Be (at first 2.28 Å away) moves about 0.55 Å outwards, its 2 nearest Sn (at first 2.60 to 2.64 Å away) move about 0.3 Å inwards, and its nearest Cd (at first 2.61 Å away) moves about 0.05 Å outwards. At a charge of 0, with one unpaired electron and 48% of the atoms' spin on two Sn and one As, its nearest Be (at first 2.28 Å away) moves about 0.55 Å outwards, its 2 nearest Sn (at first 2.60 to 2.64 Å away) move about 0.25 Å inwards, and its nearest Cd (at first 2.61 Å away) moves about 0.45 Å inwards. At a charge of −1, its nearest Be (at first 2.28 Å away) moves about 0.55 Å outwards, its 2 nearest Sn (at first 2.60 to 2.64 Å away) move about 0.35 Å inwards, and its nearest Cd (at first 2.61 Å away) moves about 0.5 Å inwards.", "These energies put the crystal 22 meV per atom above its competing phases of other formulas, which is within the functional's error, so it is taken as level with them, which narrows the chemical potentials' range or fixes them.", "At a charge of 0 the defect can capture an electron from the conduction-band bottom, which frees 0.53 eV. The atoms then move, by 2.7 amu^½ Å in mass-weighted distance, and give 0.18 eV to phonons, so the emission peaks at 0.35 eV. Of that relaxation, 0.04 eV is the correction for the cell's size, mostly for the ions' polarisation beyond it. The motion and its forces are only those within the cell. By the forces that set off that motion, the phonons' mean energy is 22 meV, and so the Huang–Rhys factor is 8.1. That makes the band 0.15 eV wide at half its height in the cold, and 0.23 eV at 300 K. The two states' parabolas cross 0.17 eV up, which is the classical barrier to capture without light. Any error in HSE06's gap passes into these energies. Stiff modes rule the phonons' mean energy, so the Huang–Rhys factor is a lower bound. In our tests in GaN, this method's emission peaks were 0.15 to 0.9 eV too low.", "The energy at a charge of +1 turns on whether one of its orbitals shifts with a band edge from r²SCAN to HSE06, so neither that nor its levels are settled. Whether a charge more positive than 0 is stable isn't known, since that turns on an energy that this method can't give.", "These numbers aren't settled, and are only for information. With the Fermi level at the valence-band top, the formation energy came out at 1.36 eV at a charge of +1. Counted from the valence-band top, the runs put the level (+1/0) at 0.02 eV.", "The remaining notes are on the crystal's structure and ground state.", "In r²SCAN+rVV10, a gap as narrow as this crystal's is often half the real one, or less."]}, "run_times": {"this_property": ["Our DFT code, r²SCAN single point, 2 runs (8 atoms): 9 s (4×4×4 k-mesh) and 15 s (200 k-points) on 4 vCPUs (AMD EPYC).", "Our DFT code, r²SCAN single point with band energies, 2 runs (8 atoms, 128 k-points): 10 s (bands at 3 k-points) and 24 s (bands at 97 k-points) on 4 vCPUs (AMD EPYC).", "Our DFT code, HSE06 single point with band energies (8 atoms, 75 k-points, bands at 1 k-point): 44 s on 16 vCPUs (AMD EPYC).", "Our DFT code, r²SCAN single point with band energies (8 atoms, 5×5×5 k-mesh, bands at 4 k-points): 15 s on 4 vCPUs (AMD EPYC).", "Our DFT code, r²SCAN DFPT permittivity and Born charges with their ground state (8 atoms, 4×4×4 k-mesh): 3.2 min on 16 vCPUs (AMD EPYC).", "Our DFT code, r²SCAN DFPT Γ-point phonons with their ground state (8 atoms, 4×4×4 k-mesh): 11 min on 16 vCPUs (AMD EPYC).", "pydefect, finite-size charge corrections, 13 runs: 2 to 3 s each on 4 vCPUs, summing to 27 s.", "Its runs, timed or not, include those on the perfect crystal, and any on an element, but not those behind its hull of competing phases."]}}